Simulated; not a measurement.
{"formula": "FrNa2Bi", "space_group": "Pmmn", "property": "band gap", "method": {"name": "HSE06, without phonons or spin–orbit coupling, but for the values that name the coupling", "program": "dft", "known_error": "In our tests on 27 semiconductors to which it gave under 1 eV, HSE06 missed the measured gap by 0.2 eV on average."}, "notes": ["The change that spin–orbit coupling makes to the gap is from HSE06 made self-consistent with it.", "In our tests on 16 gaps under 4 eV, HSE06 with the coupling was 0.2 eV narrower than measured on average, and it can be 1 eV narrower in an ionic crystal.", "Coordinates of k are in the reciprocal axes of the conventional cell.", "The remaining notes are on the crystal's structure and ground state.", "Nearly all the compounds of Fr from which the hull is built are copies of like elements' compounds, so a missing competing phase is likelier than usual."], "caution": "Some of these results are doubtful; see the notes after them.", "structure": {"origin_choice": 2, "cell": {"a": 5.469, "b": 7.757, "c": 7.706}, "sites": [["Fr", "2a", 0.25, 0.25, 0.0924], ["Na", "4e", 0.25, 0.0395, 0.6065], ["Bi", "2b", 0.25, 0.75, 0.3086]], "relaxed_in": "r²SCAN+rVV10", "starting_structure": "a guess, made by putting other elements into another crystal's structure, with its cell estimated from like compounds, by learned potentials and a fit to DFT's volumes"}, "values": {"band_gap_eV": 0.2, "gap_type": "indirect", "valence_top_at": "zone-boundary point k = (0, 0, 0.5)", "conduction_bottom_at": "Γ", "least_direct_gap_eV": 0.24, "least_direct_gap_at": "Γ", "band_gap_with_spin_orbit_eV": 0.0}, "ground_state": {"method": "r²SCAN+rVV10", "program": "dft", "energy_above_hull_meV_per_atom": 0, "band_gap_eV": 0.15, "band_gap_with_spin_orbit_eV": 0.0, "magnetic_order": "none"}, "notes_on_the_results": {"notes": ["With the coupling, any gap is under 0.05 eV.", "The remaining notes are on the crystal's structure and ground state.", "Spin–orbit coupling takes the ground state's density of states at the Fermi level from 0.00 to 0.09 per eV per atom."]}, "run_times": {"this_property": ["HSE06 single point with band energies, 3 runs (8 atoms, 54 k-points): from 22 s to 23 s (both of those: bands at 5 k-points) on 32 vCPUs (AMD EPYC), summing to 68 s.", "HSE06 single point with band energies, 8 runs (8 atoms, bands at 7 k-points): from 10 s (3×3×3 k-mesh) to 35 s (36 k-points) on 16 vCPUs, summing to 2.4 min.", "HSE06+SOC single point with band energies (8 atoms, 36 k-points, bands at 1 k-point): 41 min on 32 vCPUs (Intel Xeon).", "Together these used 23 vCPU-hours."]}}